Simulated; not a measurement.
{"formula": "Sr4Nb2O9", "space_group": "P-1", "property": "Bader charges", "method": {"name": "r²SCAN, with Bader's analysis of the density", "program": "our DFT code", "known_error": "In our tests on over 100 crystals, our DFT code's and VASP's mean charges of an element differed by 0.01 e in the median, and by about 0.3 e at most, in perchlorates, where our DFT code's match a calculation with all the electrons."}, "notes": ["Sites are numbered by element in the order of the structure's list, and are given only where an element's atoms differ by 0.05 e or more.", "A Bader charge is not an oxidation state: in a salt it's usually smaller, and in an alloy it also counts how the atoms share the space.", "Our own script averages the atoms' charges, and gives any maximum of the density on a bond between two like atoms of a non-metal or metalloid to those atoms.", "The remaining notes are on the crystal's structure and ground state.", "The gap in r²SCAN is typically 20 to 30% too narrow, by our tests."], "caution": "The crystal's structure or ground state is in some doubt; see the notes after the results.", "values": {"mean_charges_e": {"Sr": 1.61, "Nb": 2.82, "O": -1.34}, "charges_of_unlike_sites_e": {"Sr1": 1.63, "Sr2": 1.64, "Sr3": 1.6, "Sr4": 1.58, "Nb1": 2.84, "Nb2": 2.87, "Nb3": 2.79, "O1": -1.28, "O2": -1.36, "O3": -1.36, "O4": -1.41, "O5": -1.38, "O6": -1.38, "O7": -1.34, "O8": -1.3, "O9": -1.29}, "mean_basin_volumes_Å3": {"Sr": 16.8, "Nb": 9.1, "O": 14.6}}, "structure": {"cell": {"a": 5.787, "b": 5.803, "c": 14.895, "alpha": 89.99, "beta": 88.73, "gamma": 60.2}, "sites": [["Sr", "2i", -0.0037, 0.0138, 0.236], ["Sr", "2i", 0.3173, 0.3407, 0.0782], ["Sr", "2i", 0.3346, 0.3187, 0.5717], ["Sr", "2i", 0.3422, 0.3409, 0.3345], ["Nb", "1a", 0, 0, 0], ["Nb", "1b", 0, 0, 0.5], ["Nb", "2i", 0.3501, 0.3228, 0.8354], ["O", "2i", 0.1049, 0.4698, 0.7443], ["O", "2i", 0.1167, 0.1923, 0.9124], ["O", "2i", 0.1322, 0.6834, 0.9153], ["O", "2i", 0.2046, 0.9279, 0.6169], ["O", "2i", 0.2343, 0.1197, 0.4436], ["O", "2i", 0.2493, 0.6413, 0.453], ["O", "2i", 0.3585, 0.8337, 0.0513], ["O", "2i", 0.4155, 0.5624, 0.2057], ["O", "2i", 0.4437, 0.0242, 0.2092]], "relaxed_in": "r²SCAN", "starting_structure": "a calculated one from the Alexandria database"}, "ground_state": {"method": "r²SCAN", "program": "our DFT code", "energy_above_hull_meV_per_atom": 29, "magnetic_order": "none"}, "notes_on_the_results": {"notes": ["The remaining notes are on the crystal's structure and ground state.", "The crystal lies 29 meV per atom above another structure of this formula, one from the Materials Project in space group P6_3/m."]}, "run_times": {"this_property": ["Our DFT code, r²SCAN single point with Bader charges (30 atoms, 112 k-points): 32 s on 16 vCPUs (AMD EPYC)."]}}